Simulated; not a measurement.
{"formula": "Rb2Cu3NpF12", "space_group": "C2", "property": "magnetic ground state among collinear orders", "method": {"name": "r²SCAN+rVV10", "program": "dft", "known_error": "On compounds of Ce, Yb and the actinides in our tests, it told rightly whether a magnet has a net moment or is an antiferromagnet in 29 of 41, and gave moments to 30 of 43 that have no magnetic order."}, "notes": ["The moments are spins alone, and a site's is that within a sphere whose radius is about 0.4 of its atom's shortest bond.", "A label such as Cu1 counts that element's sites, in the structure's order.", "The values with spin–orbit coupling rest on a further run, with no atom moved and the spins started along c. All the others leave it out. A small change in an actinide's spin doesn't show that the coupling matters little.", "A partly filled 5f shell has several states in r²SCAN, and a calculation can end in one that is up to 0.1 eV per atom above the lowest, with another gap and another ranking of the magnetic orders. An order of the 5f electrons can distort a crystal far more here than it really does: in our tests it strained a cubic one by 3.5%.", "The moments on neptunium are the spins alone, without the orbital moment, which opposes the spin and is usually as large or larger. The real moments on neptunium, and their order, may be quite different, or they may vanish.", "r²SCAN puts the filled 5f levels of neptunium too high and the empty ones too low, so the real gap may be much wider than r²SCAN's, as it was by 1.5 to 2 eV in our tests of three dioxides.", "The ground state's band edges weren't searched for again with spin–orbit coupling, so its gap with that may be too wide. The ground state's two gaps alone don't show whether spin–orbit coupling has inverted the bands.", "With spin–orbit coupling a gap in r²SCAN+rVV10 is usually too narrow, unless the bands are inverted, so it needn't be nearer the real one than the gap without."], "caution": "Some of these results are doubtful; see the notes after them.", "structure": {"cell": {"a": 12.186, "b": 7.099, "c": 7.637, "beta": 122.48}, "sites": [["Rb", "4c", 0.1097, 0, 0.3253], ["Cu", "2a", 0, 0.5283, 0], ["Cu", "4c", 0.2443, 0.2832, 0.9877], ["Np", "2b", 0, 0.5353, 0.5], ["F", "4c", 0.0725, 0.3382, 0.9175], ["F", "4c", 0.0959, 0.7242, 0.9799], ["F", "4c", 0.1145, 0.5689, 0.3568], ["F", "4c", 0.1256, 0.7788, 0.6605], ["F", "4c", 0.1367, 0.2979, 0.6309], ["F", "4c", 0.2135, 0.0342, 0.0361]], "relaxed_in": "r²SCAN+rVV10", "starting_structure": "a calculated one from the Alexandria database"}, "values": {"magnetic_order": "antiferromagnetic", "kind_of_order_is_decided_in_this_method": false, "net_moment_μB_per_formula_unit": 0.0, "site_moments_μB": {"Cu1": [0.75, -0.75], "Cu2": [0.74, -0.74], "Np": [2.59, -2.59], "F1": [0.1, -0.1]}, "with_spin_orbit": {"sizes_of_spin_moments_μB": {"Cu": 0.75, "Np": 2.45}}, "without_it_on_the_same_k_points": {"sizes_of_spin_moments_μB": {"Cu": 0.75, "Np": 2.59}}, "list_of_orders": [{"order": "spins opposed in 2/3 of the Cu–Cu pairs at 3.53 Å, 1/3 of the Cu–Np pairs at 3.81 Å and 2/3 of the Cu–Cu pairs at 6.12 Å", "energy_meV_per_magnetic_atom": -26}, {"order": "the ground state's order (spins opposed in 2/3 of the Cu–Cu pairs at 3.53 Å, 2/3 of the Cu–Np pairs at 3.81 Å and 1/3 of the Cu–Cu pairs at 6.12 Å)", "energy_meV_per_magnetic_atom": -26}, {"order": "spins opposed in 2/3 of the Cu–Cu pairs at 3.53 Å, 1/3 of the Cu–Np pairs at 3.81 Å and 1/3 of the Cu–Cu pairs at 6.12 Å", "energy_meV_per_magnetic_atom": -25}, {"order": "Cu opposed to Np (spins opposed in none of the Cu–Cu pairs at 3.53 Å, all of the Cu–Np pairs at 3.81 Å and none of the Cu–Cu pairs at 6.12 Å)", "energy_meV_per_magnetic_atom": -1.0}, {"order": "parallel spins", "energy_meV_per_magnetic_atom": 0}]}, "ground_state": {"method": "r²SCAN+rVV10", "program": "dft", "energy_above_hull_meV_per_atom": 71}, "notes_on_the_results": {"notes": ["By their coarse meshes of k-points, the list's energies can be several meV off.", "The crystal's relaxation began in space group R-3m with 18 atoms in the primitive cell, and didn't keep that symmetry.", "The magnetic order is undecided, since the states that were compared may fill their orbitals differently. The values are for the one that ends lowest. Spins are parallel out to 3.49 Å, and opposed in all of the Cu2–Cu2 pairs at 3.55 Å and in all of the Cu1–Cu2 pairs at 3.56 Å. The spins form (011) layers 1.2 Å apart, two up and two down. The pairs that F bridges at over 140° are Cu–F–Cu at 3.56 Å (141 to 144°), all opposed.", "This is the lowest state, but for one that is told of below, found from 21 collinear starts. The list's distances and energies, per Cu or Np atom, are from rougher runs with fewer k-points, on one structure from earlier in the search, far from the final one. With the two compared states relaxed and with the full k-points, this state lies 32 meV per Cu or Np atom below parallel spins. The order that is lowest in the list ends 5.1 meV per Cu or Np atom above this one. The list leaves out further states, from −0.5 up.", "An earlier run with moments ended about 48 meV per atom below the ground state that is given, in a state of the electrons that the final runs didn't find again. So the crystal's energy is probably too high by about that, and the differences between its magnetic orders are in doubt."]}}